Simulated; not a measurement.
{"formula": "CuAlTe2", "space_group": "I-42d", "property": "point defect", "of": {"defect": "Te vacancy"}, "method": {"name": "DD-RSH-CAM supercell at one k-point, with the atoms held where r²SCAN+rVV10 left them after a search in PBEsol, and corrected for its size", "program": "VASP 6.6.1, with our DFT code for the band gap and the permittivities, and pydefect 0.10.1 for the correction", "known_error": "Seven anion vacancies' levels were 0.2 eV from measured ones on average."}, "notes": ["Charges from +2 to −4 were calculated, in a supercell of 48 atoms whose images lie 11.2 Å apart. There, at one mean-value k-point, away from Γ, VASP relaxed 22 defect structures with PBEsol, and then, with r²SCAN+rVV10, the best at each charge that the defect held. A relaxation stops, often at its first step in the second functional, once it is predicted to gain under 4 meV more in the first or 8 meV in the second, and that gain is counted. One that runs out of steps may have up to 50 meV left. The size correction (after Kumagai and Oba) uses a static permittivity of 9.9 to 10.3 by axis.", "The remaining notes are on the crystal's structure and ground state.", "r²SCAN+rVV10 puts Cu's and Ag's filled d levels too high, so such a compound's gap is typically 0.6 to 1.1 eV too narrow, and can close.", "With spin–orbit coupling a gap in r²SCAN+rVV10 is usually too narrow, so it needn't be nearer the real one than the gap without."], "caution": "Some of these results are doubtful; see the notes after them.", "values": {"host_band_gap_eV": 2.58, "stable_charges": [2, 0, -2], "further_charges_may_be_stable": true, "transition_levels": [{"charges": "+2/0", "above_valence_band_eV": 0.27, "below_conduction_band_eV": 2.31}, {"charges": "0/-2", "above_valence_band_eV": 1.58, "below_conduction_band_eV": 0.99}]}, "structure": {"cell": {"a": 6.014, "c": 11.955}, "sites": [["Cu", "4a", 0, 0, 0], ["Al", "4b", 0, 0, 0.5], ["Te", "8d", 0.2408, 0.25, 0.125]], "relaxed_in": "r²SCAN+rVV10", "starting_structure": "a calculated one from the Materials Project"}, "ground_state": {"method": "r²SCAN+rVV10", "program": "our DFT code", "energy_above_hull_meV_per_atom": 0, "magnetic_order": "none"}, "notes_on_the_results": {"notes": ["VASP then ran DD-RSH-CAM on seven of the defect's structures and on the perfect cell, with the atoms held. Those are the states that were stable in r²SCAN or might become so, and the hybrid hasn't tested any other charge. The valence-band top is the perfect cell's highest level, moved by r²SCAN's step from its k-point to the true top, and the gap of 2.6 eV is DD-RSH-CAM's by our DFT code. These values leave out spin–orbit coupling, which narrows the ground state's gap by 0.16 eV. DD-RSH-CAM's share of exact exchange falls from 100% at short range to 12% at long range, which is the inverse of the crystal's electronic permittivity, and is half way between at 0.4 Å. In our tests DD-RSH-CAM gives Cu₂O its measured gap, but makes those of CuCl, CuBr and CuI 0.5 to 0.8 eV too wide.", "As the Fermi level rises through the gap, the defect's charge goes from +2 to 0, then −2. (+2/0) lies 0.27 eV above the valence-band top and 2.31 eV below the conduction-band bottom. It takes more than one electron at once (negative U), and there the charge +1 lies 0.89 eV higher. (0/−2) lies 1.58 eV above the valence-band top and 0.99 eV below the conduction-band bottom. It takes more than one electron at once, but there the charge −1 lies 0.00 eV higher, so near that a negative U isn't shown.", "Counting from the valence-band top, the study from r²SCAN+rVV10's energies, in HSE06's gap of 2.3 eV, has (+2/0) at 0.08 eV; (0/−1) at 1.06 eV; (−1/−2) at 1.30 eV. That puts (+2/0) 2.18 eV, (0/−1) 1.20 eV and (−1/−2) 0.97 eV below HSE06's conduction-band bottom.", "At a charge of +2, its 2 nearest Cu (at first 2.57 Å away) move about 0.6 Å outwards, and its 2 nearest Al (at first 2.63 Å away) move about 0.8 Å outwards. At a charge of 0, its 2 nearest Cu (at first 2.57 Å away) move about 0.55 Å outwards, and its 2 nearest Al (at first 2.63 Å away) move about 0.55 Å inwards. At a charge of −2, one Cu atom nearby moves 2.5 Å, into the empty site, and then has 2 Al at 2.30 to 2.39 Å and 1 Cu at 2.35 Å, while one other Cu atom moves 1.3 Å.", "That near the valence-band top, and at so high a charge, (+2/0) may not lie in the gap at all, given the error of the correction for the cell's size.", "At a charge of −2 it has in effect become Cu on Te's site beside a vacancy of Cu. No barrier to that change was calculated, so a plain vacancy may persist, with other levels. Only the nearest neighbours are listed, so longer bonds may be left out.", "The study in r²SCAN has these doubts, which the hybrid hasn't tested. With the Fermi level at the conduction-band bottom, Al on Te's site and a distant vacancy of Al together cost 0.7 eV less, so there this vacancy may turn into such a pair."]}, "run_times": {"this_property": ["Our DFT code, r²SCAN DFPT permittivity and Born charges with their ground state (8 atoms, 75 k-points, 7×7×7 k-mesh for the density and further k-points of its own for the field's response): 2.1 min on 4 vCPUs (AMD EPYC).", "Our DFT code, RPA@r²SCAN dielectric matrix at one q-point with its ground state (8 atoms, 4 k-points, 902 empty bands, 150 eV screening cutoff): 19 s on 16 vCPUs (AMD EPYC).", "Our DFT code, DD-RSH-CAM single point (8 atoms, 75 k-points): 27 s on 16 vCPUs (AMD EPYC).", "Our DFT code, DD-RSH-CAM's screened stand-in single point with band energies (8 atoms, 75 k-points, bands at 4 k-points): 84 s on 16 vCPUs (Intel Xeon).", "Our DFT code, r²SCAN single point, 2 runs (8 atoms): 8 s (75 k-points) and 12 s (200 k-points) on 4 vCPUs (AMD EPYC).", "Our DFT code, r²SCAN single point with band energies, 3 runs (8 atoms): from 6 s (5×5×5 k-mesh, bands at 4 k-points) to 10 s (75 k-points, bands at 49 k-points) on 4 vCPUs (AMD EPYC), summing to 23 s.", "Our DFT code, HSE06 single point with band energies (8 atoms, 75 k-points, bands at 4 k-points): 73 s on 16 vCPUs (AMD EPYC).", "Our DFT code, r²SCAN DFPT Γ-point phonons, permittivity and Born charges with their ground state (8 atoms, 75 k-points, 7×7×7 k-mesh for the density and further k-points of its own for the field's response): 46 s on 16 vCPUs (AMD EPYC).", "pydefect, finite-size charge corrections, 30 runs: 2 to 4 s each on 4 vCPUs, summing to 80 s.", "Its runs, timed or not, include those on the perfect crystal, and the semilocal search for the defect's structures."]}}